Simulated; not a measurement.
{"formula": "K2CaCu6O2(AsO4)4", "space_group": "C2", "property": "electric field gradients and quadrupole couplings", "method": {"name": "r²SCAN+U (U = 3 eV on Cu)", "program": "dft", "known_error": "In our tests on 74 crystals, none a known magnet or with a U, 83 quadrupole couplings lay typically 10% from the measured ones, but small ones can be far off, and in four salts with nearly degenerate d orbitals Fe's Mössbauer splittings were mostly 1.6 to 3 times too large."}, "notes": ["The gradients are for atoms at rest. Vzz is the tensor's principal value of largest size. A coupling is the size of eQVzz/h, for the isotope's tabulated quadrupole moment Q (Stone, IAEA, INDC(NDS)-0833, 2021). A site's number counts its element's sites in the structure's order.", "The gradients are those of the magnetic state, whose order, uneven filling of the orbitals or slight distortion can give a site a gradient or an asymmetry that the structure's symmetry forbids. Where it makes a site's atoms differ, the largest is given. An NQR line leaves out the hyperfine field of that order, which would split it.", "The remaining notes are on the crystal's structure and ground state.", "In our tests on ten oxides and oxychlorides of divalent Cu, the gap in r²SCAN with a U missed measured ones by 0.4 eV on average, and was from 1.0 too narrow to 0.4 too wide.", "r²SCAN+U can choose the wrong magnetic order, or give one to a crystal that really has none."], "caution": "Some of these results are doubtful; see the notes after them.", "values": {"sites": {"K": {"Vzz_1e21_V_per_m2": 2.73, "asymmetry": 0.41, "isotope": "39K", "quadrupole_coupling_size_MHz": 3.98, "highest_NQR_line_MHz": 2.05}, "Ca": {"Vzz_1e21_V_per_m2": 3.49, "asymmetry": 0.16, "isotope": "43Ca", "quadrupole_coupling_size_MHz": 3.44, "highest_NQR_line_MHz": 0.735}, "Cu1": {"Vzz_1e21_V_per_m2": -18.3, "asymmetry": 0.01, "Vzz_axis": "at 88° to its shortest bond (to O)", "isotope": "63Cu", "quadrupole_coupling_size_MHz": 97.4, "highest_NQR_line_MHz": 48.7}, "Cu2": {"Vzz_1e21_V_per_m2": -8.56, "asymmetry": 0.09, "Vzz_axis": "at 90° to its shortest bond (to O)", "isotope": "63Cu", "quadrupole_coupling_size_MHz": 45.5, "highest_NQR_line_MHz": 22.8}, "Cu3": {"Vzz_1e21_V_per_m2": 19.1, "asymmetry": 0.43, "Vzz_axis": "towards a neighbouring O", "isotope": "63Cu", "quadrupole_coupling_size_MHz": 101, "highest_NQR_line_MHz": 52.2}, "Cu4": {"Vzz_1e21_V_per_m2": -14.7, "asymmetry": 0.72, "Vzz_axis": "at 89° to its shortest bond (to O)", "isotope": "63Cu", "quadrupole_coupling_size_MHz": 78.3, "highest_NQR_line_MHz": 42.4}, "As1": {"Vzz_1e21_V_per_m2": 3.73, "asymmetry": 0.88, "isotope": "75As", "quadrupole_coupling_size_MHz": 28.0, "highest_NQR_line_MHz": 15.7}, "As2": {"Vzz_1e21_V_per_m2": 5.2, "asymmetry": 0.89, "isotope": "75As", "quadrupole_coupling_size_MHz": 39.1, "highest_NQR_line_MHz": 22.0}, "O1": {"Vzz_1e21_V_per_m2": 11.2, "asymmetry": 0.4, "isotope": "17O", "quadrupole_coupling_size_MHz": 6.91, "highest_NQR_line_MHz": 2.01}, "O2": {"Vzz_1e21_V_per_m2": 12.7, "asymmetry": 0.05, "isotope": "17O", "quadrupole_coupling_size_MHz": 7.87, "highest_NQR_line_MHz": 2.36}, "O3": {"Vzz_1e21_V_per_m2": 11.5, "asymmetry": 0.4, "isotope": "17O", "quadrupole_coupling_size_MHz": 7.12, "highest_NQR_line_MHz": 2.07}, "O4": {"Vzz_1e21_V_per_m2": -3.85, "asymmetry": 0.89, "isotope": "17O", "quadrupole_coupling_size_MHz": 2.38, "highest_NQR_line_MHz": 0.642}, "O5": {"Vzz_1e21_V_per_m2": 11.7, "asymmetry": 0.49, "isotope": "17O", "quadrupole_coupling_size_MHz": 7.25, "highest_NQR_line_MHz": 2.08}, "O6": {"Vzz_1e21_V_per_m2": 12.8, "asymmetry": 0.46, "isotope": "17O", "quadrupole_coupling_size_MHz": 7.91, "highest_NQR_line_MHz": 2.29}, "O7": {"Vzz_1e21_V_per_m2": 12.4, "asymmetry": 0.4, "isotope": "17O", "quadrupole_coupling_size_MHz": 7.65, "highest_NQR_line_MHz": 2.23}, "O8": {"Vzz_1e21_V_per_m2": 12.3, "asymmetry": 0.29, "isotope": "17O", "quadrupole_coupling_size_MHz": 7.59, "highest_NQR_line_MHz": 2.24}, "O9": {"Vzz_1e21_V_per_m2": 12.3, "asymmetry": 0.61, "isotope": "17O", "quadrupole_coupling_size_MHz": 7.62, "highest_NQR_line_MHz": 2.15}}}, "structure": {"cell": {"a": 17.373, "b": 5.658, "c": 8.564, "beta": 93.13}, "sites": [["K", "4c", 0.2031, 0, 0.7916], ["Ca", "2a", 0, 0.0574, 0], ["Cu", "2b", 0, 0.3036, 0.5], ["Cu", "2b", 0, 0.7929, 0.5], ["Cu", "4c", 0.0837, 0.5216, 0.2308], ["Cu", "4c", 0.1775, 0.4671, 0.5256], ["As", "4c", 0.0896, 0.5158, 0.8497], ["As", "4c", 0.1456, 0.0073, 0.3515], ["O", "4c", 0.0172, 0.3334, 0.7788], ["O", "4c", 0.0627, 0.7985, 0.8453], ["O", "4c", 0.0758, 0.0426, 0.4848], ["O", "4c", 0.0737, 0.554, 0.4557], ["O", "4c", 0.1097, 0.3999, 0.0302], ["O", "4c", 0.1108, 0.8708, 0.1885], ["O", "4c", 0.1708, 0.4807, 0.7516], ["O", "4c", 0.1761, 0.2871, 0.3201], ["O", "4c", 0.2166, 0.8451, 0.4439]], "relaxed_in": "r²SCAN+U (U = 3 eV on Cu)", "starting_structure": "a calculated one from the Materials Cloud three-dimensional crystals database, as copied in the data set Massive Atomic Diversity"}, "ground_state": {"method": "r²SCAN+U", "program": "dft", "energy_above_hull_meV_per_atom": 0, "magnetic_order": "ferrimagnetic", "kind_of_order_is_decided_in_this_method": false}, "notes_on_the_results": {"notes": ["By Löwdin's projections, Cu1's d orbitals hold 9.26 electrons, and dxy + dx²−y² − (dxz + dyz)/2 − dz² is −0.67, with z along the axis of Vzz; Cu3's d orbitals hold 9.27 electrons, and dxy + dx²−y² − (dxz + dyz)/2 − dz² is +0.65, with z along the axis of Vzz; Cu4's d orbitals hold 9.27 electrons, and dxy + dx²−y² − (dxz + dyz)/2 − dz² is −0.63, with z along the axis of Vzz. These counts move charge from anions to cations, so they compare only between sites with like neighbours, and to about 0.03 electron. A positive imbalance makes Vzz more positive, but uneven p orbitals, which aren't counted, often outweigh it.", "Where the asymmetry is near 1, Vzz's sign and axis say little.", "The remaining notes are on the crystal's structure and ground state.", "The magnetic order is undecided, since the lowest states are too close to rank with confidence.", "The electrons with a U may settle in several states, and this is the lowest that a search found in this cell."]}, "run_times": {"this_property": ["r²SCAN+U single point with electric field gradients (31 atoms, 120 k-points, spin-polarised): 3.4 min on 16 vCPUs (Intel Xeon).", "r²SCAN+U single point (31 atoms, 120 k-points, spin-polarised): 2.7 min on 16 vCPUs (AMD EPYC).", "Together these used 98 vCPU-minutes."]}}